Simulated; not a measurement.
{"material": "amorphous Hf₈₉La₁₁ oxynitride with 5% N", "nominal_atomic_percent": {"Hf": 30.72, "La": 3.8, "N": 3.27, "O": 62.21}, "how_its_cells_were_made": "The learned potential PET-MAD-S 1.6 cooled 6 melts of about 100 atoms (starting temperature 4400 to 4500 K) at 97 to 99 K/ps, with its pressure corrected to DFT's, to 45% of their starting temperature, and then to 300 K in a few ps. VASP, in r²SCAN+rVV10 without spin, then relaxed each glass's atoms and volume at 0 K. Springs kept the hot anions from pairing. So fast a quench leaves more disorder than a real glass has, and the composition may really crystallise or unmix.", "cell": "Number 5 of 6. One cell's values scatter about the glass's.", "atoms_in_the_cell": {"Hf": 31, "La": 4, "N": 4, "O": 62}, "structure": {"method": "A learned potential's quench, last relaxed in r²SCAN+rVV10 by our DFT code.", "cubic_cell_side_angstrom": 10.912, "positions_angstrom": {"Hf": [[4.98, 9.63, 2.35], [3.2, 4.71, 5.95], [4.4, 1.95, 7.76], [7.91, 8.16, 2.28], [10.35, 2.58, 1.52], [7.92, 10.89, 10.89], [1.76, 8.64, 3.49], [7.46, 1.14, 2.8], [3.71, 4.27, 1.89], [5.1, 2.01, 4.68], [9.71, 7.36, 4.98], [9.38, 5.19, 0.08], [1.58, 7.73, 6.63], [3.02, 7.33, 0.71], [4.64, 6.75, 8.19], [1.34, 2.07, 6.5], [4.71, 9.7, 9.98], [6.46, 4.66, 5.81], [9.93, 4.77, 6.81], [10.75, 10.05, 1.37], [10.03, 8.45, 9.63], [4.62, 6.65, 3.86], [0.87, 4.85, 3.57], [5.85, 6.13, 0.16], [6.76, 3.03, 10.63], [10.13, 10.38, 4.64], [8.82, 2.3, 5.3], [7.76, 6.25, 8.37], [8.25, 4.59, 3.08], [9.78, 1.47, 8.6], [1.8, 10.08, 8.87]], "La": [[4.13, 9.95, 5.81], [2.58, 1.14, 2.03], [2.01, 4.39, 9.88], [7.49, 10.0, 7.38]], "N": [[3.92, 6.07, 10.04], [4.81, 3.45, 6.15], [3.04, 5.14, 3.89], [6.97, 2.84, 4.29]], "O": [[7.45, 4.96, 10.03], [4.2, 10.68, 0.79], [9.57, 9.04, 3.1], [0.56, 6.85, 3.76], [4.81, 6.14, 5.84], [10.67, 3.64, 10.67], [3.52, 8.0, 2.61], [2.96, 3.05, 0.48], [5.69, 0.32, 3.62], [2.12, 5.56, 1.23], [9.15, 2.53, 3.21], [7.02, 10.01, 1.77], [1.06, 3.03, 2.65], [2.92, 8.7, 9.95], [1.35, 8.58, 1.5], [5.1, 8.27, 0.59], [8.52, 8.08, 8.41], [2.68, 3.15, 7.78], [6.28, 7.24, 9.41], [6.66, 1.43, 0.93], [9.01, 9.1, 0.51], [8.94, 9.05, 5.74], [7.71, 6.52, 1.14], [3.62, 0.25, 8.85], [0.43, 9.87, 10.35], [9.16, 10.5, 9.17], [4.95, 8.72, 7.79], [6.07, 5.38, 7.73], [0.63, 8.36, 8.32], [9.17, 0.65, 1.58], [10.16, 4.87, 2.1], [9.73, 4.42, 4.71], [8.23, 3.7, 1.21], [2.7, 6.16, 7.4], [6.08, 8.18, 3.4], [8.36, 0.4, 4.48], [5.51, 4.13, 0.8], [6.51, 10.42, 9.57], [0.72, 10.51, 3.2], [0.79, 0.82, 8.13], [8.11, 3.68, 6.66], [6.35, 5.35, 3.88], [10.4, 6.84, 10.72], [5.6, 0.78, 6.52], [1.29, 3.94, 5.54], [10.78, 1.3, 5.31], [8.31, 6.21, 6.33], [0.04, 6.44, 6.35], [8.56, 6.65, 3.55], [3.08, 1.3, 5.83], [0.48, 8.86, 5.24], [4.08, 2.65, 3.1], [5.6, 2.61, 9.1], [8.46, 1.9, 10.04], [0.6, 1.03, 0.88], [9.56, 5.35, 8.71], [4.65, 6.1, 1.84], [10.64, 3.04, 7.54], [3.32, 10.22, 3.54], [3.01, 7.87, 5.08], [2.3, 9.59, 7.01], [8.7, 1.09, 7.04]]}}, "density": {"method": "The volume that VASP's r²SCAN+rVV10 gave after the learned potential's quench.", "known_error": "It was 4% from the measured density (root mean square) in 45 oxide glasses and dense films.", "g_per_cm3": 9.12}, "thermal_conductivity": {"method": "Calculated by the harmonic theory of Allen and Feldman, in r²SCAN+rVV10 without spin, by our plane-wave PAW DFT code. That relaxed the cell's atoms again at its volume, to 0.003 eV/Å, and found its force constants by perturbation theory, at 500 eV and Γ. They were interpolated to 4×4×4 wavevectors, with the long-ranged forces of the Born charges. A mode's diffusivity sums its couplings to the others by the heat flux, and we gave that sum's delta function a Gaussian's standard deviation of 1.1 meV, which is four spacings of the lower half of the modes. The modes have Bose–Einstein statistics, and the structure is frozen at every temperature. Anharmonicity, the long free paths of sound waves, any electrons' heat and a film's interfaces are left out.", "known_error": "It usually reads low, and it failed its check on films. For about 55 bulk oxide glasses at room temperature, it gave a median 0.8 of the measured value, and 0.65 to 1.1 for eight in ten. About a quarter of those were measured as diffusivities, which we multiplied by our own heat capacities. For 19 oxide and nitride films the median was 0.8 too, but that range was 0.5 to 1.6, and it predicted the changes between one laboratory's films no better than assuming none. In–Zn and In–Ga–Zn oxides read 0.45 to 0.75, and no oxide of Hf or Zr could be checked. Other temperatures are nearly unchecked, and the cold values can be much lower still, as Si₃N₄'s was at 100 K.", "at_300_k_w_per_m_k": 0.807, "along_x_y_and_z_at_300_k_w_per_m_k": [0.793, 0.824, 0.804], "by_temperature_w_per_m_k": {"100 K": 0.404, "150 K": 0.552, "200 K": 0.665, "250 K": 0.748, "300 K": 0.807, "400 K": 0.881, "500 K": 0.921, "600 K": 0.946}}, "dielectric_response": {"method": "Perturbation theory in r²SCAN+rVV10 by our DFT code, on a shifted 2×2×2 mesh, with the ions' part from the harmonic modes at Γ. One soft mode can dominate that part in a cell.", "known_error": "These weren't themselves checked against measurements. In 356 oxide cells both constants were a median 2% above those of a method in VASP, whose static constant erred by about 25% against measured oxides. That one was 1.6 to 1.8 times too high for five of nine films with much La or Zr, and only 0.4 to 0.6 of the four highest measured constants, those of Nb₂O₅, SrTa₂O₆, LaLuO₃ and a bismuth borate.", "electronic_dielectric_constant": 4.52, "static_dielectric_constant": 20.9, "mean_born_charges_e": {"Hf": 4.91, "La": 4.34, "N": -3.06, "O": -2.54}}, "run_times": ["r²SCAN+rVV10 relaxation, perturbation theory with a field and Allen–Feldman sums in our DFT code (101 atoms): 1,030 s on 16 vCPUs (AMD EPYC)."]}